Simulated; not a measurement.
{"material": "amorphous SiO₂/largely crystalline HfO₂ with an oxide layer of 75% Y and 25% Sc", "family": "dipole layers between amorphous silica and largely crystalline hafnia", "design": {"dopant": "Y", "codopant": "Sc", "share": 25}, "added_cations_1e14_per_cm2": {"Sc": 1.81, "Y": 5.44}, "method": "Learned potentials made this structure. NEP89 quenched the two films, and PET-MAD relaxed them, and then, with every mass set to 25 u, melted the middle of the stack at 5000 K, held it at 3200 K for 4.5 ps, cooled it to 1400 K in 9 ps and then to 100 K, and relaxed it. r²SCAN at 500 eV (PAW, Γ point, dipole correction) then relaxed it for up to 12 steps, towards 0.12 eV/Å. Atoms tagged 0 stayed where the potentials put them, and those tagged 2 moved as one body. The undoped stacks' and crystalline oxides' values were calculated beforehand in the DFT code, with the same PAW files. A threshold shift is the vacuum step of a blank, which is the same stack with a layer of HfO₂, less this stack's.", "check_against_measurements": "This method missed its check: for six elements, differences between mean shifts were 0.32 V off, where 0.25 was allowed and predicting no change gives 0.44. That supports a large change's direction, and not its size. The other quantities are unchecked. Measured with Sc alone, in other stacks: −0.05 V for a whole film of its oxide, with fixed charge taken out (Adachi et al., ECS Transactions 11(4), 157, 2007). Measured with Y alone, in other stacks: −0.14 V for 0.1 nm of its oxide, and −0.22 V for 0.7 nm (Zheng et al., IEEE Transactions on Electron Devices, 2022).", "limits": "There is no silicon channel, gate metal or fixed charge, and the layer was put at the interface by hand. The potentials have no explicit long-range electrostatics. PET-MAD's energies favour large dipoles more than r²SCAN's do, so it probably exaggerates differences between layers. The slab's free faces can set its gap. The melt's height is fixed by an assumed volume for each oxide, which the added thickness mostly repeats.", "note": "This is one small glass. Its step scatters from glass to glass by 0.6 to 1.2 V, depending on the layer, so only the mean of many is a prediction. A state's shares are as the DFT code divides it among the atoms, and another division would give other shares.", "zero_of_the_shifts": "The blank only adds HfO₂ to HfO₂, which should shift nothing, yet its vacuum step lies 0.26 ± 0.05 V from that of the stack with no layer, for an unknown cause. So the zero of these shifts is unsure by about that much, and those from the blank were mostly more negative than the measured ones.", "threshold_shift_of_all_cells_V": {"mean": -0.371, "standard_error": 0.071, "cells": 128, "mean_from_the_stack_with_no_layer": -0.106}, "r2SCAN": {"vacuum_step_hafnia_less_silica_eV": -1.086, "slab_gap_eV": 4.312, "highest_filled_state_shares": {"O": 0.94, "Si": 0.0, "Hf": 0.04, "Y": 0.01, "Sc": 0.0}, "lowest_empty_state_shares": {"O": 0.38, "Si": 0.0, "Hf": 0.54, "Y": 0.05, "Sc": 0.02}, "threshold_shift_V": -0.253, "largest_force_left_eV_per_angstrom": 0.061, "dopants": {"Sc": {"effective_coordination_number": 4.47, "oxygen_bond_angstrom": 2.054, "share_of_its_oxygens_on_Si": 0.73, "share_of_its_oxygens_on_Hf": 0.27}, "Y": {"effective_coordination_number": 5.43, "oxygen_bond_angstrom": 2.285, "share_of_its_oxygens_on_Si": 0.36, "share_of_its_oxygens_on_Hf": 0.71}}, "Si_O_Si_bridges": 39, "oxygens_on_one_Si": 18, "O_O_bonds": 0}, "structure_from_the_learned_potentials": {"cell_angstrom": [10.5, 10.5, 29.0], "elements": "O Si O O O O Si O O O Si O O O Si O O Si O Si O Si O O O Si O Si Si O Si Si O O O O Si O O O O O Si O O O O O Si Si Si Si O O O O O O O O Si O O Si Si Si O O Si O Si O Hf O O O Hf Hf Hf O O O Hf Hf O O O Hf Hf O O Hf O O O O Hf O O Hf Hf Hf O O O O O O Hf O Hf O O O O O Hf O Hf Hf O Hf O Hf O O O O O O Hf O Hf O O O O O Hf Hf O O O O Y O Sc O O O Y Y O O O O O O Y O O Sc Y Y", "tags": "10101111011001011011101010001011110111000010000100101010010000010110110022222221112212211212111112211222112221112121212121212121221122121211121111111111111111111111", "positions_angstrom": [[8.592, 3.456, 13.272], [9.276, 6.598, 8.776], [2.543, 8.061, 10.533], [2.996, 5.014, 5.059], [7.796, 2.313, 11.148], [7.331, 1.137, 13.582], [0.899, 7.83, 14.486], [10.383, 9.275, 11.203], [1.563, 6.036, 6.79], [9.206, 6.593, 10.43], [9.824, 0.265, 11.011], [9.256, 2.443, 7.344], [2.486, 1.594, 8.784], [1.485, 4.124, 18.02], [8.118, 1.306, 7.233], [8.26, 10.41, 10.559], [4.914, 8.863, 11.211], [5.619, 5.34, 8.33], [3.144, 0.186, 11.246], [3.528, 9.31, 10.457], [4.87, 9.399, 15.845], [3.418, 9.474, 7.313], [3.95, 2.53, 12.129], [8.483, 7.932, 8.258], [1.71, 9.216, 19.908], [4.455, 5.193, 5.762], [5.246, 6.572, 5.4], [1.819, 4.564, 6.127], [4.403, 1.021, 11.865], [4.248, 5.209, 7.42], [7.853, 1.267, 16.618], [1.28, 2.377, 9.586], [1.942, 3.888, 13.415], [8.033, 5.925, 13.615], [0.328, 7.123, 8.723], [6.702, 8.719, 13.26], [8.356, 1.976, 12.668], [1.817, 3.23, 10.846], [0.644, 3.569, 8.631], [4.739, 2.2, 7.476], [10.146, 8.079, 6.349], [4.772, 8.794, 6.738], [5.261, 5.237, 11.484], [6.522, 4.073, 7.811], [7.016, 1.912, 6.199], [3.622, 9.763, 8.916], [6.17, 6.789, 7.858], [5.653, 0.939, 10.783], [5.922, 2.996, 6.72], [5.887, 7.631, 6.485], [7.176, 1.113, 10.251], [8.675, 8.676, 6.832], [8.559, 2.509, 15.909], [8.685, 10.321, 6.881], [0.172, 1.228, 9.986], [0.257, 4.085, 6.024], [2.465, 3.141, 6.648], [1.758, 6.604, 15.198], [2.119, 8.528, 7.166], [7.323, 1.287, 8.648], [10.026, 3.853, 7.477], [3.101, 0.407, 6.58], [5.366, 3.873, 5.46], [5.335, 8.021, 12.529], [0.922, 7.451, 7.229], [7.344, 4.487, 13.479], [6.204, 4.247, 12.35], [9.201, 5.213, 7.878], [2.784, 3.66, 12.093], [5.458, 5.137, 9.887], [3.167, 1.871, 7.328], [7.318, 8.254, 5.995], [9.725, 2.389, 22.411], [8.37, 9.393, 23.872], [3.12, 5.889, 23.881], [8.37, 5.889, 23.873], [9.738, 5.888, 22.404], [7.069, 4.136, 23.51], [9.738, 9.39, 22.403], [10.123, 5.318, 16.321], [9.306, 4.053, 18.277], [3.918, 7.685, 17.987], [1.823, 7.639, 23.511], [7.075, 7.64, 23.503], [4.218, 5.844, 20.206], [8.312, 0.653, 21.921], [5.92, 2.391, 23.939], [8.295, 4.46, 16.41], [2.633, 0.5, 19.77], [3.062, 4.132, 21.93], [9.793, 8.108, 14.802], [1.816, 0.641, 23.518], [6.213, 1.655, 16.742], [9.573, 5.802, 20.219], [1.747, 6.056, 19.546], [5.915, 6.665, 11.881], [0.338, 2.299, 18.239], [0.668, 2.389, 23.941], [5.591, 4.137, 22.126], [5.022, 3.774, 16.144], [8.046, 4.162, 19.865], [4.486, 5.89, 22.409], [0.342, 4.137, 22.128], [5.93, 5.894, 23.931], [8.861, 1.115, 17.946], [9.529, 2.354, 20.23], [3.074, 7.641, 21.927], [5.59, 0.643, 22.127], [4.474, 2.391, 22.418], [7.706, 10.225, 16.008], [8.231, 0.758, 19.877], [6.71, 3.962, 17.847], [5.931, 9.388, 23.933], [4.269, 3.854, 18.168], [5.601, 7.641, 22.115], [4.202, 2.409, 20.308], [7.069, 0.642, 23.51], [6.459, 0.381, 19.123], [4.485, 9.391, 22.411], [6.153, 10.277, 14.469], [3.112, 2.392, 23.899], [2.95, 7.716, 19.828], [8.313, 4.13, 21.922], [2.896, 4.142, 19.68], [0.679, 5.893, 23.935], [6.946, 2.545, 20.144], [3.119, 9.392, 23.883], [0.881, 2.274, 16.268], [0.342, 0.644, 22.127], [3.061, 0.653, 21.932], [0.139, 5.674, 18.377], [1.316, 0.56, 18.122], [1.817, 4.136, 23.517], [8.362, 2.391, 23.89], [6.97, 8.143, 18.434], [0.352, 7.64, 22.118], [1.709, 2.404, 19.831], [8.325, 7.642, 21.917], [5.507, 2.199, 18.784], [8.352, 7.566, 19.785], [9.066, 9.436, 20.253], [0.678, 9.387, 23.934], [4.255, 9.394, 20.215], [4.262, 7.732, 13.663], [5.594, 6.086, 18.239], [9.678, 7.478, 18.211], [0.766, 7.562, 10.888], [3.685, 5.02, 11.767], [1.876, 9.067, 15.048], [9.709, 1.086, 12.426], [8.773, 7.594, 12.65], [8.454, 8.042, 16.518], [6.663, 4.126, 14.935], [0.617, 7.363, 12.892], [3.511, 2.695, 15.626], [4.334, 5.603, 16.074], [7.06, 5.897, 19.864], [3.895, 0.802, 18.134], [5.237, 9.495, 18.043], [7.339, 6.23, 16.632], [4.708, 0.397, 13.328], [3.584, 7.611, 15.49], [1.646, 4.251, 15.476], [2.41, 0.749, 16.206]]}, "structure_after_r2SCAN": {"cell_angstrom": [10.5, 10.5, 29.0], "elements": "O Si O O O O Si O O O Si O O O Si O O Si O Si O Si O O O Si O Si Si O Si Si O O O O Si O O O O O Si O O O O O Si Si Si Si O O O O O O O O Si O O Si Si Si O O Si O Si O Hf O O O Hf Hf Hf O O O Hf Hf O O O Hf Hf O O Hf O O O O Hf O O Hf Hf Hf O O O O O O Hf O Hf O O O O O Hf O Hf Hf O Hf O Hf O O O O O O Hf O Hf O O O O O Hf Hf O O O O Y O Sc O O O Y Y O O O O O O Y O O Sc Y Y", "tags": "10101111011001011011101010001011110111000010000100101010010000010110110022222221112212211212111112211222112221112121212121212121221122121211121111111111111111111111", "positions_angstrom": [[8.645, 3.454, 13.185], [9.276, 6.598, 8.776], [2.568, 8.037, 10.504], [2.996, 5.014, 5.059], [7.853, 2.292, 11.097], [7.32, 1.101, 13.468], [0.891, 7.717, 14.356], [10.389, 9.237, 11.203], [1.563, 6.036, 6.79], [9.182, 6.577, 10.414], [9.845, 0.232, 10.997], [9.256, 2.443, 7.344], [2.486, 1.594, 8.784], [1.506, 3.924, 17.775], [8.118, 1.306, 7.233], [8.278, 10.381, 10.548], [4.925, 8.865, 11.184], [5.619, 5.34, 8.33], [3.139, 0.176, 11.227], [3.534, 9.298, 10.448], [4.824, 9.228, 15.671], [3.418, 9.474, 7.313], [3.99, 2.534, 12.056], [8.483, 7.932, 8.258], [1.714, 8.987, 19.604], [4.455, 5.193, 5.762], [5.246, 6.572, 5.4], [1.819, 4.564, 6.127], [4.409, 1.009, 11.831], [4.248, 5.209, 7.42], [7.947, 0.993, 16.354], [1.275, 2.364, 9.57], [1.942, 3.851, 13.306], [8.001, 5.91, 13.583], [0.328, 7.123, 8.723], [6.673, 8.694, 13.24], [8.39, 1.949, 12.624], [1.846, 3.237, 10.787], [0.644, 3.569, 8.631], [4.739, 2.2, 7.476], [10.146, 8.079, 6.349], [4.772, 8.794, 6.738], [5.276, 5.252, 11.446], [6.522, 4.073, 7.811], [7.016, 1.912, 6.199], [3.622, 9.763, 8.916], [6.17, 6.789, 7.858], [5.673, 0.916, 10.772], [5.922, 2.996, 6.72], [5.887, 7.631, 6.485], [7.195, 1.086, 10.244], [8.675, 8.676, 6.832], [8.639, 2.249, 15.659], [8.685, 10.321, 6.881], [0.182, 1.202, 9.965], [0.257, 4.085, 6.024], [2.465, 3.141, 6.648], [1.705, 6.514, 15.146], [2.119, 8.528, 7.166], [7.323, 1.287, 8.648], [10.026, 3.853, 7.477], [3.101, 0.407, 6.58], [5.366, 3.873, 5.46], [5.348, 7.996, 12.486], [0.922, 7.451, 7.229], [7.369, 4.456, 13.357], [6.254, 4.232, 12.218], [9.201, 5.213, 7.878], [2.821, 3.655, 12.016], [5.414, 5.126, 9.86], [3.167, 1.871, 7.328], [7.318, 8.254, 5.995], [9.713, 2.13, 22.123], [8.358, 9.134, 23.584], [3.107, 5.63, 23.594], [8.358, 5.629, 23.585], [9.726, 5.629, 22.116], [7.056, 3.877, 23.223], [9.726, 9.131, 22.115], [10.11, 5.096, 16.074], [9.343, 3.8, 18.02], [3.909, 7.402, 17.704], [1.811, 7.38, 23.224], [7.063, 7.38, 23.215], [4.21, 5.589, 19.93], [8.299, 0.394, 21.633], [5.908, 2.132, 23.652], [8.328, 4.174, 16.179], [2.638, 0.271, 19.472], [3.05, 3.872, 21.642], [9.794, 8.021, 14.633], [1.803, 0.382, 23.231], [6.273, 1.329, 16.332], [9.566, 5.551, 19.94], [1.729, 5.837, 19.3], [5.973, 6.672, 11.794], [0.37, 2.063, 17.935], [0.655, 2.13, 23.653], [5.578, 3.878, 21.839], [4.993, 3.573, 15.879], [8.044, 3.865, 19.586], [4.473, 5.63, 22.121], [0.33, 3.878, 21.84], [5.918, 5.635, 23.643], [8.927, 0.892, 17.693], [9.527, 2.106, 19.959], [3.062, 7.382, 21.639], [5.577, 0.384, 21.839], [4.461, 2.131, 22.13], [7.823, 9.953, 15.776], [8.254, 0.502, 19.601], [6.747, 3.602, 17.636], [5.919, 9.129, 23.645], [4.288, 3.635, 17.893], [5.588, 7.382, 21.827], [4.215, 2.173, 20.014], [7.056, 0.383, 23.222], [6.525, 0.147, 18.752], [4.473, 9.132, 22.123], [6.117, 10.303, 14.458], [3.099, 2.133, 23.612], [2.924, 7.47, 19.552], [8.3, 3.871, 21.634], [2.899, 3.903, 19.406], [0.666, 5.634, 23.647], [6.943, 2.245, 19.914], [3.107, 9.133, 23.595], [0.926, 2.1, 16.003], [0.329, 0.384, 21.84], [3.048, 0.394, 21.644], [0.124, 5.456, 18.127], [1.351, 0.329, 17.813], [1.805, 3.877, 23.23], [8.35, 2.132, 23.602], [6.934, 7.866, 18.179], [0.34, 7.381, 21.83], [1.72, 2.163, 19.543], [8.313, 7.382, 21.63], [5.529, 1.946, 18.511], [8.337, 7.304, 19.502], [9.059, 9.169, 19.97], [0.665, 9.127, 23.646], [4.257, 9.137, 19.933], [4.231, 7.582, 13.528], [5.59, 5.808, 18.027], [9.628, 7.226, 17.918], [0.799, 7.526, 10.853], [3.709, 5.027, 11.752], [1.874, 8.961, 14.837], [9.747, 1.063, 12.407], [8.732, 7.572, 12.531], [8.361, 7.728, 16.225], [6.671, 3.945, 14.749], [0.634, 7.211, 12.789], [3.54, 2.471, 15.357], [4.214, 5.347, 15.767], [7.066, 5.612, 19.604], [3.935, 0.582, 17.875], [5.22, 9.231, 17.839], [7.298, 5.892, 16.478], [4.662, 0.383, 13.301], [3.572, 7.417, 15.362], [1.7, 4.135, 15.345], [2.43, 0.532, 15.876]]}, "run_times": ["melt and quench of 2 cells with the learned potential PET-MAD, 64 runs (164 atoms): 2,374 to 6,176 s each on 4 vCPUs (AMD EPYC, Intel Xeon).", "r²SCAN relaxation, 128 runs (164 atoms): 116 to 1,543 s each on 16 vCPUs (AMD EPYC, Intel Xeon).", "HSE06 single point, 4 runs (164 atoms): 417 to 856 s each on 16 vCPUs (AMD EPYC, Intel Xeon)."]}